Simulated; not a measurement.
{"formula": "SrCu2Sb2", "space_group": "P4/nmm", "property": "optical response and colour of a metal", "method": {"name": "r²SCAN", "program": "dft", "known_error": "In our tests on 21 metals, its reflectance near 633 nm missed the measured one by 4 percentage points in the median, but by 19 to 28 in copper, TiN and AuAl₂, and in an earlier test by 38 in VN."}, "notes": ["The spectrum is that of independent particles, without local fields or spin–orbit coupling. The free electrons' damping isn't calculated, but taken as 0.1 eV. The transitions between bands are smeared by 0.1 eV, and their lifetimes, which would smooth peaks and dips, are left out.", "A reflectance is a flat surface's at normal incidence, and the colour is that of its mirror reflection in daylight. They and ε are means over polarisations. The film is free-standing and has that mean ε, and the sunlight is AM1.5G. The sphere is far smaller than the wavelength, and a value for a range is a mean over photon energy. The dip is the lowest clear local minimum from 390 to 750 nm, and its place is only rough.", "r²SCAN puts the filled d bands of Cu too high, so any transitions from them begin too low, in a true metal by some tenths of an eV.", "The lowest plasmon is taken as the first energy at which ε₁ rises through zero with an ε₂ under 2, or under 5 if that zero is sharp. The strongest peak of energy loss can lie far higher. Over 8 eV ε₁ often grazes zero, so the plasmon can be many eV wide, and another zero could have counted. Its energy hasn't been tested against measurement."], "caution": "The crystal's structure or ground state is in some doubt; see the notes after the results.", "values": {"unscreened_plasma_energy_of_free_electrons_eV": 4.71, "least_unscreened_plasma_energy_over_polarisations_eV": 2.5, "polarisation_of_plasmon_and_onset": "across c", "lowest_plasmon_eV": 13.47, "interband_onset_eV": null, "reflectance_percent": {"450 nm": 49, "550 nm": 40, "633 nm": 31, "650 nm": 30}, "permittivity_at_633_nm": {"ε1": 9.9, "ε2": 5.2}, "dip_in_reflectance": {"wavelength_nm": 660, "reflectance_percent": 29}, "interband_ε2": {"0.5 eV": 30, "0.75 eV": 18, "1 eV": 12, "1.25 eV": 5.6, "1.5 eV": 3.8, "2 eV": 5.7, "3 eV": 16, "5 eV": 6.9}, "colour_CIELAB": {"L*": 69, "a*": -3, "b*": -10, "C*": 11}, "sunlight_absorbed_by_an_opaque_piece_percent": 49, "daylight_through_a_10_nm_film_percent": 34, "width_of_hyperbolic_range_eV": 0.53, "absorption_of_a_small_sphere_in_water_um2_per_um3": {"400 to 700 nm": 12, "700 to 1350 nm": 9.9}, "mean_interband_ε2_from_800_to_2500_nm": 12}, "structure": {"origin_choice": 2, "cell": {"a": 4.557, "c": 10.798}, "sites": [["Sr", "2c", 0.25, 0.25, 0.2372], ["Cu", "2a", 0.75, 0.25, 0], ["Cu", "2c", 0.25, 0.25, 0.6328], ["Sb", "2b", 0.75, 0.25, 0.5], ["Sb", "2c", 0.25, 0.25, 0.8708]], "relaxed_in": "r²SCAN", "starting_structure": "a calculated one from the Materials Project"}, "ground_state": {"method": "r²SCAN", "program": "dft", "energy_above_hull_meV_per_atom": 0, "magnetic_order": "none"}, "notes_on_the_results": {"notes": ["The free electrons' plasma energy is 4.71 eV (5.5 across c and 2.5 along c). The plasmon is given for light polarised across c, where the crystal conducts best. That polarisation's ε₁ first rises through zero at 1.78 eV, but with an ε₂ of 4.9 that is too damped to count as a plasmon. With such a loss a zero counts only if its width is under a fifth of its energy, and this one's is 0.41 eV. The lowest zero that is sharp, or has little loss, is the plasmon at 13.47 eV.", "Up to 8 eV, the mean ε₂ of the transitions between bands has a local peak of 19 at 2.8 eV. For light polarised across c, the ε₂ of the transitions between bands is already over 1 at 0.3 eV, the lowest energy that is looked at, so no onset is given. A clear window, in which it stays under 1 just above the plasmon, is looked for only where the plasmon lies under 5 eV.", "At 633 nm, by axis, ε is 4.1 + 5.6i across c and 21 + 4.5i along c. Depending on the polarisation, it reflects 26% across c and 42% along c, a contrast of 17 points by the unrounded values.", "Between 0.5 and 5 eV, a small sphere of it in water absorbs with its most prominent peak at 1.66 eV, where its cross-section for each volume is 24 μm² per μm³ and ε is −3.0 + 4.9i for the polarisation that absorbs most. By 5 eV that cross-section has risen further, to 77. The sphere's plasmon needs ε₁ near −3.5 and a small ε₂.", "From 1.05 eV to 1.58 eV the crystal is hyperbolic: ε₁ is negative for one polarisation and positive for another, and in both larger in size than ε₂. The loss matters least at 1.16 eV, where ε is −22 + 11i across c and 5.8 + 2.5i along c. Its lower end is set by the positive ε₁, where ε is 3.2 + 3.2i along c. Its upper end is set by the negative ε₁, where ε is −5.0 + 5.1i across c.", "The remaining notes are on the crystal's structure and ground state.", "Learned potentials relaxed some other structures of this formula and put them higher, and DFT didn't calculate them, so one may still be lower."]}, "run_times": {"this_property": ["r²SCAN single point with independent-particle optics (10 atoms, 256 k-points, 74 empty bands): 22 min on 4 vCPUs (Intel Xeon)."]}}